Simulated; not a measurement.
{"formula": "MgAl2O4", "space_group": "Pnma", "property": "phonon spectrum", "method": {"name": "harmonic phonons by finite displacements in r²SCAN", "program": "The DFT code for the forces and phonopy 4.13 for the interpolation, with our own scripts for the force constants and sums", "known_error": "In our tests of r²SCAN on insulators without moments, the highest optical frequency at Γ, without any longitudinal shift, was typically 1.3% from the measured one (91 crystals) and the entropy at 298 K 1.2% (62), with nine in ten within about 6 and 4%, but one soft polar mode was 30% too low."}, "notes": ["The force constants are from frozen waves at 9 distinct wavevectors, on a superlattice that is at least 11 Å across.", "The LO–TO splitting is from Born charges and ε∞ found by perturbation theory with r²SCAN.", "The optical frequencies at Γ are without the shift of the longitudinal modes.", "The sums over the modes are given whether or not the crystal survives to each temperature, and leave out anharmonicity and thermal expansion.", "An instability between the calculated wavevectors could be missed, as could a weak one to a uniform strain.", "The Debye temperature is that of a Debye spectrum with the same mean frequency, and can lie far from the usual one, which rests on the sound waves.", "The dispersion's lines are in the reciprocal axes of the conventional cell, and run from Γ up to the wave that doubles the primitive cell. A point with * is interpolated, which is least sure for the lowest branches, and can make a real mode imaginary. At ζ = 0 the longitudinal modes have their shift for that direction.", "Wavevectors q are in the reciprocal axes of the conventional cell.", "The remaining notes are on the crystal's structure and ground state.", "The measured crystal that matches it was made under high pressure, and may be only metastable at normal pressure.", "A real form can lie above another if it is made at high pressure or temperature. DFT can also misrank two forms, as r²SCAN puts rutile above anatase, and hcp Co above bcc.", "The gap in r²SCAN is typically 20 to 30% too narrow, by our tests."], "structure": {"cell": {"a": 8.661, "b": 2.784, "c": 9.932}, "sites": [["Mg", "4c", 0.2451, 0.25, 0.1524], ["Al", "4c", 0.0585, 0.25, 0.3834], ["Al", "4c", 0.0868, 0.25, 0.8967], ["O", "4c", 0.0883, 0.25, 0.5706], ["O", "4c", 0.2992, 0.25, 0.8315], ["O", "4c", 0.3799, 0.25, 0.5292], ["O", "4c", 0.4638, 0.25, 0.2838]], "relaxed_in": "r²SCAN", "starting_structure": "a measured one from the Crystallography Open Database"}, "values": {"has_imaginary_modes": false, "highest_frequency_cm-1": 901, "optical_frequencies_at_gamma_cm-1": [117, 137, 155, 160, 165, 168, 171, 173, 205, 208, 210, 211, 212, 226, 232, 241, 254, 269, 273, 281, 283, 284, 304, 309, 338, 340, 355, 362, 371, 372, 381, 382, 388, 391, 395, 399, 410, 416, 419, 431, 437, 438, 439, 447, 450, 466, 468, 482, 484, 487, 490, 490, 501, 517, 526, 533, 558, 570, 588, 598, 600, 602, 604, 604, 608, 611, 638, 651, 671, 684, 707, 715, 718, 727, 743, 771, 778, 826, 826, 830, 862], "highest_longitudinal_frequency_at_gamma_cm-1": 901, "frequencies_at_zone_boundary_cm-1": {"q = (0, 0, 1/2)": [91, 91, 92, 92, 161, 161, 164, 164, 175, 175, 187, 187, 193, 193, 209, 209, 229, 229, 244, 244, 258, 258, 271, 271, 300, 300, 328, 328, 336, 336, 374, 374, 376, 376, 394, 394, 396, 396, 414, 414, 423, 423, 432, 432, 445, 445, 467, 467, 475, 475, 485, 485, 487, 487, 502, 502, 515, 515, 555, 555, 565, 565, 600, 600, 608, 608, 608, 608, 638, 638, 676, 676, 702, 702, 737, 737, 766, 766, 788, 788, 812, 812, 886, 886], "q = (1/2, 0, 0)": [91, 91, 97, 97, 149, 149, 151, 151, 176, 176, 181, 181, 200, 200, 209, 209, 257, 257, 257, 257, 261, 261, 291, 291, 311, 311, 333, 333, 347, 347, 358, 358, 373, 373, 388, 388, 392, 392, 399, 399, 415, 415, 426, 426, 434, 434, 448, 448, 453, 453, 484, 484, 495, 495, 509, 509, 546, 546, 575, 575, 588, 588, 599, 599, 609, 609, 621, 621, 650, 650, 672, 672, 689, 689, 711, 711, 759, 759, 801, 801, 833, 833, 848, 848], "q = (1/2, 0, 1/2)": [124, 124, 125, 125, 130, 130, 152, 152, 176, 176, 191, 191, 200, 200, 211, 211, 247, 247, 258, 258, 267, 267, 288, 288, 289, 289, 312, 312, 342, 342, 351, 351, 373, 373, 383, 383, 384, 384, 391, 391, 416, 416, 433, 433, 450, 450, 467, 467, 471, 471, 483, 483, 505, 505, 522, 522, 538, 538, 545, 545, 579, 579, 601, 601, 608, 608, 621, 621, 634, 634, 681, 681, 704, 704, 705, 705, 760, 760, 795, 795, 842, 842, 854, 854], "q = (0, 1/2, 0)": [174, 174, 199, 199, 207, 207, 211, 211, 297, 297, 309, 309, 316, 316, 336, 336, 338, 338, 343, 343, 360, 360, 360, 360, 381, 381, 394, 394, 396, 396, 407, 407, 413, 413, 415, 415, 426, 426, 440, 440, 458, 458, 465, 465, 493, 493, 495, 495, 513, 513, 515, 515, 539, 539, 555, 555, 562, 562, 580, 580, 585, 585, 590, 590, 624, 624, 637, 637, 654, 654, 656, 656, 682, 682, 693, 693, 721, 721, 723, 723, 753, 753, 754, 754], "q = (0, 1/2, 1/2)": [174, 174, 198, 198, 205, 205, 211, 211, 298, 298, 310, 310, 321, 321, 324, 324, 342, 342, 345, 345, 357, 357, 365, 365, 379, 379, 387, 387, 391, 391, 406, 406, 408, 408, 423, 423, 425, 425, 441, 441, 475, 475, 476, 476, 490, 490, 502, 502, 505, 505, 507, 507, 542, 542, 544, 544, 551, 551, 584, 584, 586, 586, 592, 592, 632, 632, 642, 642, 656, 656, 659, 659, 669, 669, 684, 684, 726, 726, 732, 732, 748, 748, 755, 755], "q = (1/2, 1/2, 1/2)": [182, 182, 182, 182, 213, 213, 213, 213, 306, 306, 306, 306, 329, 329, 329, 329, 337, 337, 337, 337, 364, 364, 364, 364, 382, 382, 382, 382, 399, 399, 399, 399, 409, 409, 409, 409, 435, 435, 435, 435, 473, 473, 473, 473, 488, 488, 488, 488, 526, 526, 526, 526, 538, 538, 538, 538, 561, 561, 561, 561, 585, 585, 585, 585, 644, 644, 644, 644, 657, 657, 657, 657, 676, 676, 676, 676, 729, 729, 729, 729, 752, 752, 752, 752], "q = (1/2, 1/2, 0)": [183, 183, 183, 183, 214, 214, 214, 214, 304, 304, 304, 304, 330, 330, 330, 330, 334, 334, 334, 334, 365, 365, 365, 365, 389, 389, 389, 389, 402, 402, 402, 402, 413, 413, 413, 413, 427, 427, 427, 427, 456, 456, 456, 456, 500, 500, 500, 500, 527, 527, 527, 527, 538, 538, 538, 538, 566, 566, 566, 566, 584, 584, 584, 584, 643, 643, 643, 643, 650, 650, 650, 650, 686, 686, 686, 686, 723, 723, 723, 723, 754, 754, 754, 754]}, "dispersion_cm-1": {"(ζ, 0, 0)": {"ζ = 0": [0, 0, 0, 137, 137, 155, 160, 165, 168, 171, 173, 205, 208, 210, 211, 221, 226, 232, 241, 254, 269, 281, 283, 284, 289, 309, 338, 340, 355, 362, 367, 371, 372, 381, 386, 388, 391, 395, 399, 410, 416, 419, 431, 437, 438, 439, 447, 450, 466, 479, 482, 484, 487, 490, 501, 517, 526, 533, 555, 558, 570, 598, 600, 602, 604, 604, 608, 611, 638, 651, 671, 684, 707, 715, 718, 725, 743, 768, 778, 818, 826, 826, 842, 862], "ζ = 1/4*": [47, 52, 91, 127, 128, 145, 157, 158, 164, 173, 175, 203, 203, 205, 211, 228, 238, 241, 248, 259, 266, 278, 282, 293, 301, 304, 325, 330, 352, 356, 371, 371, 375, 377, 380, 392, 393, 396, 403, 404, 412, 416, 425, 431, 432, 437, 442, 448, 453, 477, 482, 488, 491, 491, 505, 513, 538, 543, 560, 561, 588, 596, 598, 600, 601, 608, 611, 619, 639, 656, 668, 678, 702, 702, 713, 719, 751, 765, 786, 813, 828, 832, 841, 858], "ζ = 1/2": [91, 91, 97, 97, 149, 149, 151, 151, 176, 176, 181, 181, 200, 200, 209, 209, 257, 257, 257, 257, 261, 261, 291, 291, 311, 311, 333, 333, 347, 347, 358, 358, 373, 373, 388, 388, 392, 392, 399, 399, 415, 415, 426, 426, 434, 434, 448, 448, 453, 453, 484, 484, 495, 495, 509, 509, 546, 546, 575, 575, 588, 588, 599, 599, 609, 609, 621, 621, 650, 650, 672, 672, 689, 689, 711, 711, 759, 759, 801, 801, 833, 833, 848, 848]}, "(0, ζ, 0)": {"ζ = 0": [0, 0, 0, 117, 137, 155, 160, 165, 168, 171, 181, 205, 208, 210, 211, 212, 232, 236, 241, 254, 269, 273, 281, 283, 284, 304, 309, 338, 340, 355, 362, 371, 374, 381, 382, 388, 391, 397, 399, 410, 416, 419, 431, 437, 439, 447, 450, 466, 468, 482, 484, 487, 490, 491, 501, 517, 526, 533, 558, 560, 570, 588, 598, 602, 604, 604, 608, 611, 638, 651, 671, 684, 707, 715, 718, 727, 743, 771, 778, 826, 826, 830, 853, 862], "ζ = 1/4*": [142, 159, 189, 190, 201, 207, 207, 220, 221, 236, 244, 260, 268, 269, 289, 290, 297, 300, 313, 314, 315, 317, 322, 331, 348, 351, 375, 376, 379, 382, 390, 393, 404, 407, 413, 427, 430, 440, 440, 443, 451, 452, 460, 464, 464, 467, 475, 485, 491, 498, 502, 509, 510, 520, 524, 524, 537, 545, 550, 568, 571, 575, 577, 579, 586, 601, 608, 612, 624, 636, 656, 664, 688, 692, 696, 697, 750, 755, 760, 772, 780, 783, 806, 825], "ζ = 1/2": [174, 174, 199, 199, 207, 207, 211, 211, 297, 297, 309, 309, 316, 316, 336, 336, 338, 338, 343, 343, 360, 360, 360, 360, 381, 381, 394, 394, 396, 396, 407, 407, 413, 413, 415, 415, 426, 426, 440, 440, 458, 458, 465, 465, 493, 493, 495, 495, 513, 513, 515, 515, 539, 539, 555, 555, 562, 562, 580, 580, 585, 585, 590, 590, 624, 624, 637, 637, 654, 654, 656, 656, 682, 682, 693, 693, 721, 721, 723, 723, 753, 753, 754, 754]}, "(0, 0, ζ)": {"ζ = 0": [0, 0, 0, 117, 137, 155, 160, 165, 168, 171, 173, 205, 208, 210, 211, 212, 226, 233, 241, 254, 269, 273, 281, 284, 304, 309, 335, 340, 352, 362, 365, 371, 372, 381, 382, 388, 394, 395, 399, 410, 416, 419, 431, 437, 438, 439, 447, 450, 466, 468, 482, 487, 490, 491, 500, 501, 517, 533, 534, 570, 581, 588, 598, 600, 602, 604, 608, 611, 638, 651, 671, 684, 707, 714, 715, 727, 743, 771, 777, 787, 826, 830, 862, 901], "ζ = 1/4*": [46, 48, 89, 126, 133, 137, 154, 166, 167, 174, 192, 192, 205, 209, 212, 220, 223, 228, 250, 253, 257, 263, 273, 288, 298, 307, 308, 333, 346, 357, 361, 373, 378, 379, 385, 395, 398, 404, 410, 411, 415, 418, 431, 434, 442, 446, 455, 456, 464, 477, 482, 485, 488, 491, 494, 504, 523, 524, 542, 554, 579, 583, 599, 601, 602, 607, 609, 610, 632, 648, 675, 678, 704, 705, 729, 731, 752, 774, 781, 785, 819, 822, 872, 897], "ζ = 1/2": [91, 91, 92, 92, 161, 161, 164, 164, 175, 175, 187, 187, 193, 193, 209, 209, 229, 229, 244, 244, 258, 258, 271, 271, 300, 300, 328, 328, 336, 336, 374, 374, 376, 376, 394, 394, 396, 396, 414, 414, 423, 423, 432, 432, 445, 445, 467, 467, 475, 475, 485, 485, 487, 487, 502, 502, 515, 515, 555, 555, 565, 565, 600, 600, 608, 608, 608, 608, 638, 638, 676, 676, 702, 702, 737, 737, 766, 766, 788, 788, 812, 812, 886, 886]}}, "density_of_states": {"bin_width_cm-1": 50, "percent_of_modes": [0, 0, 1, 6, 7, 7, 9, 10, 10, 10, 9, 8, 6, 6, 4, 5, 2, 0]}, "mean_frequency_cm-1": 459, "mean_frequency_by_element_cm-1": {"Mg": 279, "Al": 442, "O": 513}, "debye_temperature_of_the_mean_frequency_K": 881, "widest_gap_cm-1": 0, "zero_point_energy_meV_per_atom": 85.4, "vibrational_free_energy_meV_per_atom": {"50 K": 85, "100 K": 85, "200 K": 81, "298 K": 72, "600 K": 10, "1000 K": -125}, "vibrational_entropy_J_per_K_mol_atoms": {"50 K": 0.2, "100 K": 1.4, "200 K": 6.5, "298 K": 12.2, "600 K": 26.1, "1000 K": 38.0}, "isochoric_heat_capacity_J_per_K_mol_atoms": {"50 K": 0.6, "100 K": 3.7, "200 K": 11.6, "298 K": 16.7, "600 K": 22.3, "1000 K": 23.9}, "isochoric_specific_heat_at_298_K_J_per_g_K": 0.822, "mean_on_site_force_constant_N_per_m": {"Mg": 132, "Al": 352, "O": 274}, "rms_displacement_along_one_axis_at_298_K_Å": {"Mg": 0.079, "Al": 0.055, "O": 0.062}, "rms_displacement_along_one_axis_at_0_K_Å": {"Mg": 0.054, "Al": 0.041, "O": 0.049}, "rms_displacement_by_axis_at_298_K_Å": {"Mg": {"a": 0.083, "b": 0.073, "c": 0.081}, "Al": {"a": 0.059, "b": 0.053, "c": 0.053}, "O": {"a": 0.065, "b": 0.059, "c": 0.061}}}, "measured": ["Measured on MgAl2O4 (Fd-3m): Debye temperature 863 K (298 K, from elastic constants).", "Measured on MgAl2O4 (spinel, Fd-3m): Debye temperature 863 K (single crystal, 298 K, from elastic constants, Hill average from single-crystal elastic constants, ultrasonic pulse).", "Measured on MgAl2O4 (spinel, Fd-3m): Debye temperature 862 K (single crystal, 298 K, from elastic constants, natural, ordered).", "Measured on MgAl2O4 (Fd-3m): heat capacity 16.7 J/(K·mol of atoms) (288 to 319 K).", "Measured on MgAl2O4 (spinel, Fd-3m): heat capacity 113 J/(mol K).", "Measured on MgAl2O4 (cubic spinel, Fd-3m): highest zone-centre phonon 768 cm⁻¹ (single crystal, confocal Raman).", "Measured on MgAl2O4 (spinel, Fd-3m): standard entropy 84.535 J/(mol K) (298 K, internally consistent dataset, optimised value).", "Measured on MgAl2O4 (Fd-3m): standard entropy 80.59 J/(mol K) (298 K).", "Measured on MgAl2O4 (spinel, Fd-3m): standard entropy 84.535 J/(mol K) (298 K)."], "ground_state": {"method": "r²SCAN", "program": "dft", "energy_above_hull_meV_per_atom": 90, "magnetic_order": "none"}, "notes_on_the_results": {"notes": ["The zone's boundary is listed only where a wave doubles the cell. The softest mode there has 44% of its kinetic energy on O, 38% on Al and 18% on Mg, and moves the atoms mostly along a.", "The spectrum has no gap wider than 6 cm⁻¹.", "The remaining notes are on the crystal's structure and ground state.", "The crystal lies 90 meV per atom above another structure of this formula, a measured one (COD 9005807) in space group Fd-3m."]}, "run_times": {"this_property": ["r²SCAN single point (28 atoms, 48 k-points): 18 s on 4 vCPUs (AMD EPYC).", "r²SCAN single point, 156 runs: from 8 s (28 atoms, 48 k-points) to 42 s (112 atoms, 12 k-points) on 16 vCPUs (AMD EPYC), summing to 55 min.", "r²SCAN DFPT permittivity and Born charges with their ground state (28 atoms, 40 k-points, further k-points of its own for the field's response): 14 s on 16 vCPUs (AMD EPYC).", "phonopy, phonon spectrum and thermal properties from given force constants (28 atoms): 16 s on 4 vCPUs (Intel Xeon).", "phonopy, phonon density of states from given force constants (28 atoms): 5 s on 4 vCPUs (Intel Xeon).", "phonopy, phonon dispersion from given force constants (28 atoms): 2 s on 4 vCPUs (Intel Xeon).", "Together these used 15 vCPU-hours."]}}